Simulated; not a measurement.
{"formula": "Mg8ZnN6", "space_group": "P6_3/mcm", "property": "band gap under pressure", "method": {"name": "r²SCAN, from cells of slightly less and more volume with the shape and atoms relaxed, at 0 K", "program": "dft", "known_error": "In our tests of r²SCAN on nine mostly stiff crystals without moments, the gap's dE/d ln V was on average 1.0 eV from the measured one and its dE/dP 7 meV per GPa, though a soft crystal's error per GPa can be many times that."}, "notes": ["The remaining notes are on the crystal's structure and ground state.", "The gap in r²SCAN is typically 20 to 30% too narrow, by our tests."], "structure": {"cell": {"a": 5.941, "c": 12.168}, "sites": [["Mg", "4c", "1/3", "2/3", 0.25], ["Mg", "12k", 0.3288, 0, 0.0796], ["Zn", "2a", 0, 0, 0.25], ["N", "2b", 0, 0, 0], ["N", "4d", "1/3", "2/3", 0], ["N", "6g", 0.3304, 0, 0.25]], "relaxed_in": "r²SCAN", "starting_structure": "a calculated one from the Alexandria database"}, "values": {"gap_slope_with_pressure_meV_per_GPa": 38.3, "gap_slope_with_log_volume_eV": -4.61, "least_direct_gap_slope_with_log_volume_eV": -4.61, "hydrostatic_bulk_modulus_GPa": 120}, "ground_state": {"method": "r²SCAN", "program": "dft", "energy_above_hull_meV_per_atom": 51, "band_gap_eV": 1.53, "magnetic_order": "none"}, "notes_on_the_results": {"notes": ["With 2% less and more volume (steps of 0.02 in ln V), and the shape and atoms relaxed, the pressure changes by +2.50 and −2.31 GPa, which is a bulk modulus of 120 GPa. Each 1% of volume changes a by 0.30% and c by 0.39%.", "The r²SCAN gap changes by +93 meV when squeezed and by −92 meV when stretched, so dE/d ln V is −4.61 eV and dE/dP is 38.3 meV per GPa.", "The gap stays direct, so the least direct gap has nearly the same slope."]}, "run_times": {"this_property": ["r²SCAN relaxation in a fixed cell, 5 runs (30 atoms, 147 k-points): from 9 s (1 step) to 13 s (3 steps) on 16 vCPUs (AMD EPYC), summing to 59 s.", "r²SCAN single point with band energies, 3 runs (30 atoms, 32 k-points, bands at 34 k-points): 10 to 11 s each on 16 vCPUs (AMD EPYC), summing to 31 s.", "Together these used 24 vCPU-minutes."]}}